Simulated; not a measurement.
{"material": "MoSi₂ on InAs(110)", "family": "semiconductors under one contact", "design": {"semiconductor": "InAs", "face": "(110)", "contact": "MoSi2"}, "name": "MoSi₂ on InAs(110)", "semiconductor": "InAs", "semiconductor_face": "(110)", "contact": "MoSi2", "contact_structure": "MoSi₂ type", "contact_space_group": "I4/mmm", "spin": "none, so any magnetic order is left out", "terminating_element": null, "segregated_element": null, "method": "Periodic cells of alternating semiconductor and contact, each with two interfaces and its own orientation of the contact, which takes the strain. The learned potential PET-MAD chose each cell's endings and arrangement. Our DFT code then relaxed all but the semiconductor's middle in r²SCAN (PAW, 480 eV). A barrier joins r²SCAN's Fermi level to the bulk's HSE06 band edges through the electrostatic potential in that middle, with spin–orbit coupling in the valence edge. It and the interface energy are means of the cell's two interfaces. The interface energy is against the bulk semiconductor and the strained contact, whose strain energy is the learned potential's, at the chemical potentials given, which are in the middle of any range that is left free, and against the pure element for any added atoms. That with no reservoir has each cell at the potentials that favour it least, of those that the two crystals allow. A relaxation has settled once its forces are under 0.12 eV/Å and the next step promises under 0.03 eV, or once they are under 0.35 eV/Å and two steps have gained under 0.03 eV.", "check_against_measurements": {"summary": "The calculated electron barriers were compared with 84 published values, for cleanly laid metals and a few silicides on 16 semiconductors, and their difference between two semiconductors under one contact was 0.42 eV off (root mean square), or 0.38 eV without two partly finished cases. Diamond, SiC, GaN and ZnO were then set aside, as their barriers had been 0.6 to 1.2 eV off in separate checks of changing the contact, and on the other eleven it was 0.30 eV off, against 0.58 eV for predicting none, with barriers that were 0.16 eV too low on average, and nearly 0.4 eV on ZnS, ZnTe and CdTe. The difference between two contacts on one III–V crystal was worse than predicting none, and so was that between two nitrides or other such compounds on Si or Ge. On Ge, counting a later comparison, six of the seven contacts that were calculated under 0.35 eV measure 0.49 to 0.60. The ordered alloys, InAs, GaSb, AlSb, AlP, BP, BAs, BeTe, CdSe, the polar faces of CdS, compound contacts on any of these but Si and Ge, hole barriers, interface energies and the effect of changing the face are unchecked.", "properties": {"electron barrier": {"bar": "missed, with an error in a change of 0.42 eV, against a bar of 0.40 and 1.50 for predicting no change, once two partly finished cases are counted", "least_change_taken_as_resolved": "0.45 eV"}}, "failed": {"a barrier's change between two contacts on one III–V crystal": "an error in a change of 0.22 eV, against a bar of 0.40 and 0.17 for predicting no change", "a barrier's change between two nitrides or other such compounds on Si or Ge": "an error in a change of 0.36 eV, against a bar of 0.40 and 0.26 for predicting no change"}}, "notes": ["arsenic's chemical potential is against its layers as r²SCAN relaxed them, which lie much further apart than in grey arsenic", "every interface is clean and at 0 K; the search lets the outer 3 to 4 Å of each crystal mix, which for a reactive metal can take up most or all of the contact, as that may be only 11 Å thick", "the search is short and can miss the lowest arrangement, and the barriers have no image lowering or band bending", "the k-mesh is shifted to leave out the zone's centre, so states at a band's very edge aren't sampled; a negative barrier means that the Fermi level lies in the band, and its size is rough", "VASP supplied the band edges' small steps from the k-mesh to the true extrema, and the spin–orbit shift"], "caution": "Some of these results are doubtful; see the notes after them.", "electron_barrier_eV": -0.57, "hole_barrier_eV": 0.82, "hse06_band_gap_eV": 0.25, "interface_energy_J_per_m2": 1.87, "interface_energy_with_no_reservoir_J_per_m2": 2.06, "values_are": "means over the cells", "cells_without_a_result": 0, "barrier_standard_error_eV": 0.09, "barrier_standard_error_is": "from these cells' scatter", "chemical_potentials_against_the_elements_eV": {"In": -0.39, "As": -0.39, "Mo": -0.71, "Si": -0.35}, "cells": [{"contact_face": "(001)", "contact_strains_percent": [1.2, -4.6], "area_angstrom2": 79.1, "formula": "As42In39Mo32Si55", "electron_barrier_eV": -0.43, "hole_barrier_eV": 0.68, "interface_energy_J_per_m2": 1.9, "rough_electron_barriers_at_the_semiconductors_upper_and_lower_faces_from_the_field_in_its_middle_eV": [-0.5, -0.36], "k_mesh": [4, 2, 1], "largest_force_eV_per_angstrom": 0.085, "relaxation_settled": true, "thickest_mixed_layer_angstrom": 0.0, "contact_atoms": 87, "contact_atoms_over_3.6_angstrom_from_the_semiconductors": 59, "structure_from_the_learned_potential": {"lattice_angstrom": [[0.0, 6.108, 0.0], [-12.957, 0.0, 0.0], [-2.709, -1.349, 43.334]], "species": ["Si", "Si", "Si", "Si", "Si", "Si", "Si", "Si", "Mo", "Mo", "Mo", "Mo", "Mo", "Mo", "Mo", "Mo", "Si", "Si", "Si", "Si", "Si", "Si", "Si", "As", "As", "As", "As", "In", "In", "In", "In", "As", "In", "In", "As", "As", "As", "As", "As", "In", "In", "In", "In", "As", "In", "As", "In", "As", "In", "As", "In", "As", "In", "As", "In", "As", "In", "As", "In", "As", "In", "As", "In", "As", "In", "As", "In", "As", "In", "As", "In", "As", "In", "As", "In", "As", "In", "As", "As", "In", "In", "As", "As", "In", "In", "In", "In", "As", "As", "As", "As", "As", "As", "In", "In", "In", "In", "In", "In", "As", "As", "As", "As", "As", "Mo", "Mo", "Mo", "Mo", "Mo", "Mo", "Mo", "Mo", "Si", "Si", "Si", "Si", "Si", "Si", "Si", "Si", "Si", "Si", "Si", "Si", "Si", "Si", "Si", "Si", "Mo", "Mo", "Mo", "Mo", "Mo", "Mo", "Mo", "Mo", "Si", "Si", "Si", "Si", "Si", "Si", "Si", "Si", "Si", "Si", "Si", "Si", "Si", "Si", "Si", "Si", "Mo", "Mo", "Mo", "Mo", "Mo", "Mo", "Mo", "Mo", "Si", "Si", "Si", "Si", "Si", "Si", "Si", "Si"], "cartesian_positions_angstrom": [[0.005, 2.09, -16.879], [0.005, 5.144, -16.869], [-9.71, 2.086, -16.845], [-3.236, 2.086, -16.845], [-9.702, 5.13, -16.835], [-3.244, 5.131, -16.835], [-6.473, 2.07, -16.828], [-6.473, 5.121, -16.823], [-11.335, 0.565, -15.627], [-1.615, 0.565, -15.626], [-1.612, 3.624, -15.608], [-11.335, 3.624, -15.609], [-8.11, 0.554, -15.576], [-4.841, 0.553, -15.574], [-4.852, 3.58, -15.545], [-8.099, 3.579, -15.545], [-6.474, 5.126, -14.306], [0.007, 5.141, -14.271], [-3.224, 5.104, -14.22], [-9.718, 5.106, -14.218], [-6.474, 2.047, -14.202], [-9.82, 2.091, -14.203], [-3.124, 2.098, -14.202], [0.007, 2.157, -14.172], [-6.471, 1.322, -11.882], [-2.319, 1.607, -11.885], [-10.622, 1.604, -11.884], [0.007, 0.094, -11.87], [-4.226, 5.926, -11.826], [-8.714, 5.926, -11.822], [-6.473, 2.947, -9.759], [0.004, 4.633, -9.73], [-2.171, 3.113, -9.716], [-10.779, 3.114, -9.716], [-4.367, 4.523, -9.642], [-8.58, 4.521, -9.639], [-2.147, 1.538, -7.583], [-10.806, 1.539, -7.584], [-6.476, 1.515, -7.551], [0.002, 6.116, -7.539], [-4.315, 0.02, -7.53], [-8.639, 0.02, -7.529], [-10.797, 3.054, -5.399], [0.0, 4.581, -5.399], [-6.478, 3.054, -5.399], [-8.638, 4.581, -5.399], [-2.16, 3.054, -5.399], [-4.319, 4.581, -5.399], [-8.638, 0.0, -3.239], [-10.797, 1.527, -3.239], [-4.319, 0.0, -3.239], [-6.478, 1.527, -3.239], [0.0, 0.0, -3.239], [-2.16, 1.527, -3.239], [-6.478, 3.054, -1.08], [-8.638, 4.581, -1.08], [-2.16, 3.054, -1.08], [-4.319, 4.581, -1.08], [-10.797, 3.054, -1.08], [0.0, 4.581, -1.08], [-4.319, 0.0, 1.08], [-6.478, 1.527, 1.08], [0.0, 0.0, 1.08], [-2.16, 1.527, 1.08], [-8.638, 0.0, 1.08], [-10.797, 1.527, 1.08], [-2.16, 3.054, 3.239], [-4.319, 4.581, 3.239], [-10.797, 3.054, 3.239], [0.0, 4.581, 3.239], [-6.478, 3.054, 3.239], [-8.638, 4.581, 3.239], [0.0, 0.0, 5.399], [-2.16, 1.527, 5.399], [-8.638, 0.0, 5.399], [-10.797, 1.527, 5.399], [-4.319, 0.0, 5.399], [-6.478, 1.527, 5.399], [-4.322, 4.546, 7.524], [-6.494, 3.06, 7.54], [-2.151, 3.061, 7.54], [-8.662, 4.576, 7.564], [-12.939, 4.578, 7.565], [-10.802, 3.033, 7.57], [-8.682, 0.063, 9.648], [-12.929, 0.065, 9.65], [-4.326, 6.029, 9.668], [-2.186, 1.449, 9.675], [-6.466, 1.448, 9.676], [-10.804, 1.624, 9.848], [-4.324, 4.386, 11.729], [-8.544, 4.658, 11.805], [-0.106, 4.657, 11.805], [-6.569, 2.928, 11.813], [-2.083, 2.927, 11.814], [-10.804, 3.248, 12.004], [-4.322, 5.337, 14.158], [-1.075, 5.36, 14.176], [-7.573, 5.357, 14.178], [-7.499, 2.271, 14.524], [-1.143, 2.273, 14.526], [-4.323, 2.257, 14.565], [-10.799, 2.278, 14.576], [-10.797, 5.327, 14.61], [-12.381, 0.772, 16.061], [-9.216, 0.774, 16.063], [-2.694, 0.766, 16.069], [-5.952, 0.766, 16.07], [-12.386, 3.756, 16.077], [-9.213, 3.755, 16.08], [-5.956, 3.738, 16.089], [-2.687, 3.737, 16.088], [-4.321, 5.308, 17.257], [-1.075, 5.316, 17.264], [-7.566, 5.316, 17.266], [-4.322, 2.254, 17.318], [-10.799, 5.32, 17.328], [-1.093, 2.255, 17.329], [-7.549, 2.256, 17.331], [-10.8, 2.266, 17.348], [-2.705, 3.792, 18.625], [-5.94, 3.792, 18.626], [-2.706, 0.723, 18.625], [-5.938, 0.723, 18.626], [-9.175, 3.794, 18.634], [-12.425, 3.794, 18.633], [-12.423, 0.728, 18.633], [-9.176, 0.729, 18.635], [-7.564, 5.314, 19.956], [-4.324, 5.313, 19.954], [-1.082, 5.314, 19.951], [-10.8, 5.315, 19.966], [-7.564, 2.258, 19.961], [-4.324, 2.258, 19.96], [-1.081, 2.259, 19.956], [-10.8, 2.26, 19.959], [-5.943, 0.732, 21.235], [-2.704, 0.733, 21.232], [-12.42, 0.734, 21.239], [-9.18, 0.733, 21.242], [-5.943, 3.785, 21.236], [-2.704, 3.786, 21.232], [-12.419, 3.786, 21.239], [-9.18, 3.785, 21.242], [-7.564, 5.312, 22.572], [-4.326, 5.314, 22.56], [-1.081, 5.314, 22.561], [-10.798, 5.313, 22.575], [-7.564, 2.258, 22.574], [-4.326, 2.26, 22.563], [-1.082, 2.261, 22.563], [-10.798, 2.259, 22.574], [-9.182, 3.783, 23.876], [-5.95, 3.786, 23.859], [-2.704, 3.79, 23.848], [-12.416, 3.786, 23.858], [-9.182, 0.73, 23.875], [-5.949, 0.732, 23.862], [-2.704, 0.735, 23.844], [-12.417, 0.733, 23.862], [-7.563, 5.31, 25.179], [-4.329, 5.316, 25.155], [-1.078, 5.316, 25.154], [-10.802, 5.31, 25.178], [-7.564, 2.254, 25.181], [-4.327, 2.264, 25.156], [-1.081, 2.264, 25.156], [-10.801, 2.254, 25.181]]}, "structure_relaxed_in_r2scan": {"lattice_angstrom": [[0.0, 6.108, 0.0], [-12.957, 0.0, 0.0], [-2.707, -1.345, 43.364]], "species": ["Si", "Si", "Si", "Si", "Si", "Si", "Si", "Si", "Mo", "Mo", "Mo", "Mo", "Mo", "Mo", "Mo", "Mo", "Si", "Si", "Si", "Si", "Si", "Si", "Si", "As", "As", "As", "As", "In", "In", "In", "In", "As", "In", "In", "As", "As", "As", "As", "As", "In", "In", "In", "In", "As", "In", "As", "In", "As", "In", "As", "In", "As", "In", "As", "In", "As", "In", "As", "In", "As", "In", "As", "In", "As", "In", "As", "In", "As", "In", "As", "In", "As", "In", "As", "In", "As", "In", "As", "As", "In", "In", "As", "As", "In", "In", "In", "In", "As", "As", "As", "As", "As", "As", "In", "In", "In", "In", "In", "In", "As", "As", "As", "As", "As", "Mo", "Mo", "Mo", "Mo", "Mo", "Mo", "Mo", "Mo", "Si", "Si", "Si", "Si", "Si", "Si", "Si", "Si", "Si", "Si", "Si", "Si", "Si", "Si", "Si", "Si", "Mo", "Mo", "Mo", "Mo", "Mo", "Mo", "Mo", "Mo", "Si", "Si", "Si", "Si", "Si", "Si", "Si", "Si", "Si", "Si", "Si", "Si", "Si", "Si", "Si", "Si", "Mo", "Mo", "Mo", "Mo", "Mo", "Mo", "Mo", "Mo", "Si", "Si", "Si", "Si", "Si", "Si", "Si", "Si"], "cartesian_positions_angstrom": [[0.003, 2.09, -16.858], [0.003, 5.137, -16.874], [-9.722, 2.069, -16.848], [-3.23, 2.068, -16.848], [-9.71, 5.141, -16.829], [-3.242, 5.141, -16.829], [-6.475, 2.058, -16.836], [-6.476, 5.117, -16.818], [-11.348, 0.558, -15.612], [-1.604, 0.558, -15.611], [-1.612, 3.63, -15.598], [-11.339, 3.63, -15.598], [-8.105, 0.552, -15.543], [-4.847, 0.552, -15.542], [-4.833, 3.56, -15.542], [-8.118, 3.56, -15.54], [-6.476, 5.059, -14.341], [0.004, 5.106, -14.263], [-3.242, 5.089, -14.22], [-9.71, 5.09, -14.219], [-6.475, 2.067, -14.219], [-9.877, 2.102, -14.214], [-3.076, 2.103, -14.215], [0.005, 2.232, -14.101], [-6.476, 1.289, -11.924], [-2.28, 1.624, -11.886], [-10.673, 1.624, -11.885], [0.002, 0.027, -11.873], [-4.172, 5.889, -11.863], [-8.78, 5.889, -11.862], [-6.477, 2.946, -9.82], [0.002, 4.626, -9.697], [-2.176, 3.119, -9.712], [-10.777, 3.119, -9.711], [-4.375, 4.537, -9.646], [-8.579, 4.537, -9.645], [-2.155, 1.539, -7.576], [-10.8, 1.539, -7.576], [-6.477, 1.542, -7.569], [0.001, 6.125, -7.537], [-4.327, 0.026, -7.537], [-8.627, 0.026, -7.537], [-10.797, 3.054, -5.399], [0.0, 4.581, -5.399], [-6.478, 3.054, -5.399], [-8.638, 4.581, -5.399], [-2.16, 3.054, -5.399], [-4.319, 4.581, -5.399], [-8.638, 0.0, -3.239], [-10.797, 1.527, -3.239], [-4.319, 0.0, -3.239], [-6.478, 1.527, -3.239], [0.0, 0.0, -3.239], [-2.16, 1.527, -3.239], [-6.478, 3.054, -1.08], [-8.638, 4.581, -1.08], [-2.16, 3.054, -1.08], [-4.319, 4.581, -1.08], [-10.797, 3.054, -1.08], [0.0, 4.581, -1.08], [-4.319, 0.0, 1.08], [-6.478, 1.527, 1.08], [0.0, 0.0, 1.08], [-2.16, 1.527, 1.08], [-8.638, 0.0, 1.08], [-10.797, 1.527, 1.08], [-2.16, 3.054, 3.239], [-4.319, 4.581, 3.239], [-10.797, 3.054, 3.239], [0.0, 4.581, 3.239], [-6.478, 3.054, 3.239], [-8.638, 4.581, 3.239], [0.0, 0.0, 5.399], [-2.16, 1.527, 5.399], [-8.638, 0.0, 5.399], [-10.797, 1.527, 5.399], [-4.319, 0.0, 5.399], [-6.478, 1.527, 5.399], [-4.321, 4.556, 7.517], [-6.493, 3.069, 7.554], [-2.148, 3.068, 7.554], [-8.664, 4.585, 7.563], [-12.935, 4.586, 7.564], [-10.799, 3.028, 7.589], [-8.664, 0.061, 9.68], [-12.938, 0.061, 9.681], [-4.322, 6.042, 9.677], [-2.185, 1.465, 9.666], [-6.459, 1.465, 9.665], [-10.8, 1.62, 9.851], [-4.324, 4.411, 11.72], [-8.515, 4.639, 11.81], [-0.132, 4.639, 11.81], [-6.526, 2.899, 11.853], [-2.122, 2.9, 11.854], [-10.802, 3.269, 12.019], [-4.325, 5.345, 14.164], [-1.09, 5.378, 14.183], [-7.557, 5.377, 14.183], [-7.496, 2.267, 14.46], [-1.151, 2.27, 14.46], [-4.324, 2.2, 14.448], [-10.802, 2.271, 14.564], [-10.802, 5.326, 14.532], [-12.388, 0.766, 16.037], [-9.214, 0.767, 16.036], [-2.711, 0.785, 16.051], [-5.94, 0.785, 16.052], [-12.4, 3.747, 16.061], [-9.204, 3.747, 16.062], [-5.948, 3.725, 16.066], [-2.7, 3.726, 16.064], [-4.325, 5.303, 17.254], [-1.102, 5.307, 17.255], [-7.544, 5.306, 17.257], [-4.325, 2.256, 17.325], [-10.802, 5.311, 17.3], [-1.097, 2.25, 17.324], [-7.55, 2.25, 17.326], [-10.802, 2.261, 17.346], [-2.703, 3.793, 18.631], [-5.947, 3.793, 18.633], [-2.707, 0.721, 18.633], [-5.942, 0.72, 18.634], [-9.18, 3.793, 18.644], [-12.423, 3.793, 18.644], [-12.424, 0.72, 18.64], [-9.179, 0.72, 18.642], [-7.567, 5.312, 19.951], [-4.325, 5.312, 19.945], [-1.082, 5.313, 19.946], [-10.8, 5.312, 19.968], [-7.565, 2.255, 19.954], [-4.326, 2.257, 19.954], [-1.082, 2.256, 19.95], [-10.8, 2.255, 19.944], [-5.943, 0.728, 21.235], [-2.707, 0.73, 21.233], [-12.42, 0.73, 21.238], [-9.183, 0.73, 21.243], [-5.946, 3.785, 21.236], [-2.706, 3.786, 21.23], [-12.418, 3.784, 21.24], [-9.183, 3.783, 21.243], [-7.569, 5.311, 22.59], [-4.328, 5.311, 22.58], [-1.08, 5.311, 22.58], [-10.796, 5.311, 22.591], [-7.567, 2.256, 22.594], [-4.328, 2.259, 22.583], [-1.082, 2.259, 22.584], [-10.797, 2.256, 22.596], [-9.182, 3.78, 23.905], [-5.951, 3.784, 23.888], [-2.704, 3.788, 23.884], [-12.414, 3.783, 23.889], [-9.182, 0.728, 23.906], [-5.947, 0.731, 23.893], [-2.704, 0.734, 23.873], [-12.419, 0.732, 23.893], [-7.563, 5.309, 25.197], [-4.326, 5.316, 25.174], [-1.083, 5.316, 25.174], [-10.802, 5.309, 25.197], [-7.56, 2.253, 25.198], [-4.326, 2.262, 25.171], [-1.082, 2.262, 25.171], [-10.805, 2.253, 25.198]]}}, {"contact_face": "(101)", "contact_strains_percent": [2.0, -4.4], "area_angstrom2": 105.5, "formula": "As52In52Mo40Si80", "electron_barrier_eV": -0.83, "hole_barrier_eV": 1.08, "interface_energy_J_per_m2": 1.79, "rough_electron_barriers_at_the_semiconductors_upper_and_lower_faces_from_the_field_in_its_middle_eV": [-0.77, -0.9], "k_mesh": [4, 2, 1], "largest_force_eV_per_angstrom": 0.081, "relaxation_settled": true, "thickest_mixed_layer_angstrom": 0.0, "contact_atoms": 120, "contact_atoms_over_3.6_angstrom_from_the_semiconductors": 88, "structure_from_the_learned_potential": {"lattice_angstrom": [[8.638, 0.0, 0.0], [0.0, 12.216, 0.0], [1.851, -4.664, 43.185]], "species": ["Si", "Si", "Si", "Si", "Si", "Si", "Si", "Si", "Si", "Si", "Si", "Si", "Si", "Si", "Si", "Si", "Mo", "Mo", "Mo", "Mo", "Mo", "Mo", "Mo", "Mo", "Si", "Si", "Si", "Si", "Si", "Si", "Si", "Si", "As", "As", "As", "As", "In", "In", "In", "In", "In", "In", "As", "As", "As", "As", "In", "In", "As", "As", "In", "In", "As", "As", "In", "In", "In", "As", "In", "As", "In", "As", "In", "As", "In", "As", "In", "As", "In", "As", "In", "As", "In", "As", "In", "As", "In", "As", "In", "As", "In", "As", "In", "As", "In", "As", "In", "As", "In", "As", "In", "As", "In", "As", "In", "As", "In", "As", "In", "As", "In", "As", "In", "As", "In", "In", "As", "As", "In", "In", "As", "As", "In", "In", "As", "As", "As", "As", "In", "In", "As", "As", "In", "In", "In", "In", "As", "As", "In", "In", "As", "As", "In", "In", "As", "As", "Si", "Si", "Si", "Si", "Si", "Si", "Si", "Si", "Mo", "Mo", "Mo", "Mo", "Mo", "Mo", "Mo", "Mo", "Si", "Si", "Si", "Si", "Si", "Si", "Si", "Si", "Si", "Si", "Si", "Si", "Si", "Si", "Si", "Si", "Mo", "Mo", "Mo", "Mo", "Mo", "Mo", "Mo", "Mo", "Si", "Si", "Si", "Si", "Si", "Si", "Si", "Si", "Si", "Si", "Si", "Si", "Si", "Si", "Si", "Si", "Mo", "Mo", "Mo", "Mo", "Mo", "Mo", "Mo", "Mo", "Si", "Si", "Si", "Si", "Si", "Si", "Si", "Si", "Si", "Si", "Si", "Si", "Si", "Si", "Si", "Si", "Mo", "Mo", "Mo", "Mo", "Mo", "Mo", "Mo", "Mo"], "cartesian_positions_angstrom": [[5.59, 3.751, -16.582], [1.271, 3.751, -16.582], [4.512, 0.693, -16.559], [0.193, 0.693, -16.559], [6.67, 6.821, -16.575], [2.352, 6.821, -16.575], [7.742, 9.844, -16.556], [3.422, 9.844, -16.556], [0.187, 5.934, -15.647], [4.506, 5.934, -15.647], [3.423, 2.895, -15.6], [7.742, 2.895, -15.6], [6.663, 12.05, -15.591], [2.344, 12.05, -15.591], [1.254, 8.993, -15.58], [5.573, 8.993, -15.58], [7.738, 8.105, -14.663], [3.419, 8.105, -14.663], [6.679, 5.082, -14.656], [2.36, 5.082, -14.656], [0.175, 11.158, -14.641], [4.494, 11.158, -14.641], [5.581, 2.027, -14.639], [1.262, 2.027, -14.639], [4.578, 4.155, -13.808], [0.259, 4.155, -13.808], [7.815, 1.109, -13.738], [3.496, 1.109, -13.738], [5.563, 7.211, -13.733], [1.244, 7.211, -13.733], [6.714, 10.224, -13.687], [2.395, 10.224, -13.687], [6.841, 8.234, -12.043], [6.273, 1.549, -12.042], [1.954, 1.549, -12.041], [2.522, 8.234, -12.043], [3.157, 5.614, -11.988], [7.477, 5.614, -11.988], [0.496, 11.526, -11.916], [4.815, 11.526, -11.916], [2.184, 3.046, -9.829], [6.503, 3.046, -9.829], [4.324, 4.621, -9.809], [8.643, 4.621, -9.809], [4.398, 10.663, -9.525], [0.079, 10.663, -9.525], [6.561, 9.185, -9.543], [2.242, 9.185, -9.543], [6.488, 1.584, -7.62], [2.168, 1.584, -7.62], [4.295, 6.042, -7.567], [8.614, 6.042, -7.567], [6.467, 7.543, -7.534], [2.148, 7.543, -7.534], [4.337, 0.097, -7.466], [0.018, 0.097, -7.466], [2.16, 3.054, -5.399], [0.0, 10.689, -5.399], [2.16, 9.162, -5.399], [0.0, 4.581, -5.399], [6.478, 3.054, -5.399], [4.319, 10.689, -5.399], [6.478, 9.162, -5.399], [4.319, 4.581, -5.399], [4.319, 6.108, -3.239], [2.16, 1.527, -3.239], [4.319, 12.216, -3.239], [2.16, 7.635, -3.239], [0.0, 6.108, -3.239], [6.478, 1.527, -3.239], [0.0, 12.216, -3.239], [6.478, 7.635, -3.239], [6.478, 9.162, -1.08], [4.319, 4.581, -1.08], [6.478, 3.054, -1.08], [4.319, 10.689, -1.08], [2.16, 9.162, -1.08], [0.0, 4.581, -1.08], [2.16, 3.054, -1.08], [0.0, 10.689, -1.08], [0.0, 0.0, 1.08], [6.478, 7.635, 1.08], [0.0, 6.108, 1.08], [6.478, 1.527, 1.08], [4.319, 0.0, 1.08], [2.16, 7.635, 1.08], [4.319, 6.108, 1.08], [2.16, 1.527, 1.08], [2.16, 3.054, 3.239], [0.0, 10.689, 3.239], [2.16, 9.162, 3.239], [0.0, 4.581, 3.239], [6.478, 3.054, 3.239], [4.319, 10.689, 3.239], [6.478, 9.162, 3.239], [4.319, 4.581, 3.239], [4.319, 6.108, 5.399], [2.16, 1.527, 5.399], [4.319, 0.0, 5.399], [2.16, 7.635, 5.399], [0.0, 6.108, 5.399], [6.478, 1.527, 5.399], [0.0, 0.0, 5.399], [6.478, 7.635, 5.399], [2.161, 3.115, 7.494], [6.48, 3.115, 7.494], [4.307, 10.648, 7.539], [8.626, 10.648, 7.539], [6.466, 9.116, 7.571], [2.147, 9.116, 7.571], [0.002, 4.615, 7.597], [4.321, 4.615, 7.597], [0.007, 0.053, 9.588], [4.326, 0.053, 9.588], [2.162, 1.552, 9.644], [6.481, 1.552, 9.644], [2.145, 7.585, 9.77], [6.464, 7.585, 9.77], [4.298, 6.067, 9.808], [8.617, 6.067, 9.808], [0.106, 10.732, 11.713], [4.425, 10.732, 11.713], [6.601, 9.251, 11.792], [2.282, 9.251, 11.792], [1.986, 2.988, 11.822], [6.305, 2.988, 11.822], [4.176, 4.656, 12.088], [8.496, 4.656, 12.088], [6.123, 5.446, 13.953], [1.804, 5.446, 13.953], [1.98, 1.409, 14.033], [6.299, 1.409, 14.033], [8.442, 11.84, 14.047], [4.123, 11.84, 14.047], [6.696, 8.018, 14.143], [2.377, 8.018, 14.143], [5.187, 8.763, 15.737], [0.868, 8.763, 15.737], [3.131, 2.689, 15.761], [7.45, 2.689, 15.761], [4.18, 5.667, 15.919], [8.499, 5.667, 15.919], [6.356, 11.749, 15.943], [2.037, 11.749, 15.943], [1.0, 1.732, 16.694], [5.319, 1.732, 16.694], [4.225, 10.88, 16.721], [8.544, 10.88, 16.721], [7.461, 7.817, 16.728], [3.142, 7.817, 16.728], [6.384, 4.764, 16.737], [2.065, 4.764, 16.737], [7.496, 0.883, 17.662], [3.177, 0.883, 17.662], [5.31, 6.975, 17.674], [0.991, 6.975, 17.674], [6.378, 9.943, 17.68], [2.059, 9.943, 17.68], [8.557, 3.886, 17.703], [4.238, 3.886, 17.703], [0.993, 12.196, 18.623], [5.312, 12.196, 18.623], [6.38, 3.013, 18.634], [2.062, 3.013, 18.634], [3.144, 6.07, 18.652], [7.463, 6.07, 18.652], [8.535, 9.134, 18.652], [4.216, 9.134, 18.652], [3.148, 11.306, 19.66], [7.467, 11.306, 19.66], [4.223, 2.145, 19.67], [8.542, 2.145, 19.67], [5.303, 5.197, 19.677], [0.984, 5.197, 19.677], [6.382, 8.249, 19.667], [2.063, 8.249, 19.667], [5.307, 10.43, 20.644], [0.988, 10.43, 20.644], [6.384, 1.264, 20.646], [2.066, 1.264, 20.646], [7.464, 4.317, 20.652], [3.145, 4.317, 20.652], [8.546, 7.369, 20.654], [4.227, 7.369, 20.654], [7.455, 9.571, 21.629], [3.136, 9.571, 21.629], [8.533, 0.406, 21.628], [4.214, 0.406, 21.628], [0.976, 3.463, 21.634], [5.295, 3.463, 21.634], [2.056, 6.515, 21.64], [6.375, 6.515, 21.64], [2.052, 11.74, 22.624], [6.371, 11.74, 22.624], [3.132, 2.58, 22.624], [7.451, 2.58, 22.624], [4.211, 5.636, 22.634], [8.53, 5.636, 22.634], [5.291, 8.688, 22.63], [0.972, 8.688, 22.63], [4.208, 10.862, 23.621], [8.527, 10.862, 23.621], [5.29, 1.706, 23.62], [0.972, 1.706, 23.62], [6.37, 4.759, 23.631], [2.051, 4.759, 23.631], [7.449, 7.81, 23.634], [3.13, 7.81, 23.634], [6.356, 10.006, 24.61], [2.037, 10.006, 24.61], [7.44, 0.848, 24.601], [3.121, 0.848, 24.601], [8.519, 3.903, 24.612], [4.2, 3.903, 24.612], [0.959, 6.953, 24.621], [5.278, 6.953, 24.621], [0.96, 12.177, 25.576], [5.279, 12.177, 25.576], [2.042, 3.012, 25.575], [6.361, 3.012, 25.575], [3.115, 6.07, 25.596], [7.434, 6.07, 25.596], [4.198, 9.125, 25.6], [8.517, 9.125, 25.6]]}, "structure_relaxed_in_r2scan": {"lattice_angstrom": [[8.638, 0.0, 0.0], [0.0, 12.216, 0.0], [1.907, -4.627, 43.207]], "species": ["Si", "Si", "Si", "Si", "Si", "Si", "Si", "Si", "Si", "Si", "Si", "Si", "Si", "Si", "Si", "Si", "Mo", "Mo", "Mo", "Mo", "Mo", "Mo", "Mo", "Mo", "Si", "Si", "Si", "Si", "Si", "Si", "Si", "Si", "As", "As", "As", "As", "In", "In", "In", "In", "In", "In", "As", "As", "As", "As", "In", "In", "As", "As", "In", "In", "As", "As", "In", "In", "In", "As", "In", "As", "In", "As", "In", "As", "In", "As", "In", "As", "In", "As", "In", "As", "In", "As", "In", "As", "In", "As", "In", "As", "In", "As", "In", "As", "In", "As", "In", "As", "In", "As", "In", "As", "In", "As", "In", "As", "In", "As", "In", "As", "In", "As", "In", "As", "In", "In", "As", "As", "In", "In", "As", "As", "In", "In", "As", "As", "As", "As", "In", "In", "As", "As", "In", "In", "In", "In", "As", "As", "In", "In", "As", "As", "In", "In", "As", "As", "Si", "Si", "Si", "Si", "Si", "Si", "Si", "Si", "Mo", "Mo", "Mo", "Mo", "Mo", "Mo", "Mo", "Mo", "Si", "Si", "Si", "Si", "Si", "Si", "Si", "Si", "Si", "Si", "Si", "Si", "Si", "Si", "Si", "Si", "Mo", "Mo", "Mo", "Mo", "Mo", "Mo", "Mo", "Mo", "Si", "Si", "Si", "Si", "Si", "Si", "Si", "Si", "Si", "Si", "Si", "Si", "Si", "Si", "Si", "Si", "Mo", "Mo", "Mo", "Mo", "Mo", "Mo", "Mo", "Mo", "Si", "Si", "Si", "Si", "Si", "Si", "Si", "Si", "Si", "Si", "Si", "Si", "Si", "Si", "Si", "Si", "Mo", "Mo", "Mo", "Mo", "Mo", "Mo", "Mo", "Mo"], "cartesian_positions_angstrom": [[5.569, 3.672, -16.591], [1.25, 3.672, -16.591], [4.49, 0.611, -16.553], [0.171, 0.611, -16.553], [6.654, 6.752, -16.573], [2.335, 6.752, -16.573], [7.72, 9.768, -16.545], [3.4, 9.768, -16.545], [0.173, 5.85, -15.69], [4.492, 5.85, -15.69], [3.4, 2.81, -15.633], [7.719, 2.81, -15.633], [6.647, 11.98, -15.595], [2.328, 11.98, -15.595], [1.233, 8.911, -15.583], [5.552, 8.911, -15.583], [7.721, 8.009, -14.638], [3.402, 8.009, -14.638], [6.687, 4.999, -14.688], [2.368, 4.999, -14.688], [0.172, 11.091, -14.626], [4.491, 11.091, -14.626], [5.59, 1.946, -14.626], [1.271, 1.946, -14.626], [4.579, 4.068, -13.862], [0.26, 4.068, -13.862], [7.825, 1.075, -13.769], [3.506, 1.075, -13.769], [5.558, 7.054, -13.749], [1.239, 7.054, -13.749], [6.71, 10.15, -13.724], [2.391, 10.15, -13.724], [6.608, 8.3, -12.02], [6.364, 1.464, -11.982], [2.046, 1.464, -11.982], [2.289, 8.3, -12.02], [3.525, 5.912, -12.158], [7.844, 5.912, -12.158], [0.392, 11.567, -11.93], [4.711, 11.567, -11.93], [2.221, 3.127, -9.905], [6.54, 3.127, -9.905], [4.346, 4.703, -9.877], [8.666, 4.703, -9.877], [4.326, 10.675, -9.526], [0.008, 10.675, -9.526], [6.488, 9.196, -9.487], [2.169, 9.196, -9.487], [6.495, 1.641, -7.644], [2.176, 1.641, -7.644], [4.298, 6.031, -7.597], [8.617, 6.031, -7.597], [6.464, 7.539, -7.493], [2.145, 7.539, -7.493], [4.342, 0.126, -7.487], [0.023, 0.126, -7.487], [2.16, 3.054, -5.399], [0.0, 10.689, -5.399], [2.16, 9.162, -5.399], [0.0, 4.581, -5.399], [6.478, 3.054, -5.399], [4.319, 10.689, -5.399], [6.478, 9.162, -5.399], [4.319, 4.581, -5.399], [4.319, 6.108, -3.239], [2.16, 1.527, -3.239], [4.319, 12.216, -3.239], [2.16, 7.635, -3.239], [0.0, 6.108, -3.239], [6.478, 1.527, -3.239], [0.0, 12.216, -3.239], [6.478, 7.635, -3.239], [6.478, 9.162, -1.08], [4.319, 4.581, -1.08], [6.478, 3.054, -1.08], [4.319, 10.689, -1.08], [2.16, 9.162, -1.08], [0.0, 4.581, -1.08], [2.16, 3.054, -1.08], [0.0, 10.689, -1.08], [0.0, 0.0, 1.08], [6.478, 7.635, 1.08], [0.0, 6.108, 1.08], [6.478, 1.527, 1.08], [4.319, 0.0, 1.08], [2.16, 7.635, 1.08], [4.319, 6.108, 1.08], [2.16, 1.527, 1.08], [2.16, 3.054, 3.239], [0.0, 10.689, 3.239], [2.16, 9.162, 3.239], [0.0, 4.581, 3.239], [6.478, 3.054, 3.239], [4.319, 10.689, 3.239], [6.478, 9.162, 3.239], [4.319, 4.581, 3.239], [4.319, 6.108, 5.399], [2.16, 1.527, 5.399], [4.319, 0.0, 5.399], [2.16, 7.635, 5.399], [0.0, 6.108, 5.399], [6.478, 1.527, 5.399], [0.0, 0.0, 5.399], [6.478, 7.635, 5.399], [2.164, 3.122, 7.512], [6.483, 3.122, 7.512], [4.315, 10.653, 7.528], [8.634, 10.653, 7.528], [6.472, 9.123, 7.585], [2.153, 9.123, 7.585], [0.004, 4.636, 7.596], [4.323, 4.636, 7.596], [0.036, 0.047, 9.606], [4.355, 0.047, 9.606], [2.194, 1.543, 9.618], [6.513, 1.543, 9.618], [2.15, 7.618, 9.771], [6.469, 7.618, 9.771], [4.308, 6.081, 9.848], [8.627, 6.081, 9.848], [0.043, 10.789, 11.761], [4.362, 10.789, 11.761], [6.529, 9.304, 11.803], [2.21, 9.304, 11.803], [2.039, 3.004, 11.802], [6.358, 3.004, 11.802], [4.23, 4.65, 12.09], [8.548, 4.65, 12.09], [6.105, 5.541, 14.001], [1.786, 5.541, 14.001], [1.96, 1.469, 14.037], [6.279, 1.469, 14.037], [8.392, 11.932, 14.106], [4.073, 11.932, 14.106], [6.65, 8.086, 14.133], [2.331, 8.086, 14.133], [5.144, 8.762, 15.729], [0.826, 8.762, 15.729], [3.105, 2.685, 15.815], [7.424, 2.685, 15.815], [4.144, 5.665, 15.922], [8.463, 5.665, 15.922], [6.314, 11.722, 15.972], [1.995, 11.722, 15.972], [0.979, 1.722, 16.696], [5.298, 1.722, 16.696], [4.193, 10.87, 16.735], [8.512, 10.87, 16.735], [7.441, 7.811, 16.724], [3.122, 7.811, 16.724], [6.355, 4.751, 16.759], [2.036, 4.751, 16.759], [7.476, 0.86, 17.684], [3.157, 0.86, 17.684], [5.301, 6.972, 17.677], [0.982, 6.972, 17.677], [6.36, 9.91, 17.687], [2.041, 9.91, 17.687], [8.543, 3.892, 17.729], [4.224, 3.892, 17.729], [0.978, 12.181, 18.631], [5.297, 12.181, 18.631], [6.371, 2.992, 18.642], [2.052, 2.992, 18.642], [3.136, 6.067, 18.647], [7.455, 6.067, 18.647], [8.522, 9.113, 18.657], [4.204, 9.113, 18.657], [3.141, 11.288, 19.665], [7.46, 11.288, 19.665], [4.22, 2.125, 19.675], [8.539, 2.125, 19.675], [5.302, 5.18, 19.684], [0.983, 5.18, 19.684], [6.38, 8.229, 19.678], [2.061, 8.229, 19.678], [5.31, 10.403, 20.656], [0.991, 10.403, 20.656], [6.388, 1.24, 20.664], [2.069, 1.24, 20.664], [7.469, 4.294, 20.667], [3.15, 4.294, 20.667], [8.549, 7.343, 20.67], [4.23, 7.343, 20.67], [7.458, 9.549, 21.635], [3.139, 9.549, 21.635], [8.538, 0.383, 21.627], [4.219, 0.383, 21.627], [0.982, 3.445, 21.637], [5.301, 3.445, 21.637], [2.061, 6.494, 21.643], [6.38, 6.494, 21.643], [2.064, 11.715, 22.64], [6.383, 11.715, 22.64], [3.147, 2.558, 22.641], [7.466, 2.558, 22.641], [4.226, 5.612, 22.652], [8.545, 5.612, 22.652], [5.303, 8.661, 22.649], [0.984, 8.661, 22.649], [4.228, 10.827, 23.638], [8.547, 10.827, 23.638], [5.312, 1.675, 23.639], [0.993, 1.675, 23.639], [6.392, 4.729, 23.653], [2.073, 4.729, 23.653], [7.468, 7.773, 23.655], [3.149, 7.773, 23.655], [6.375, 9.974, 24.615], [2.056, 9.974, 24.615], [7.463, 0.822, 24.601], [3.144, 0.822, 24.601], [8.544, 3.878, 24.618], [4.224, 3.878, 24.618], [0.98, 6.922, 24.633], [5.299, 6.922, 24.633], [0.99, 12.148, 25.596], [5.309, 12.148, 25.596], [2.075, 2.985, 25.608], [6.394, 2.985, 25.608], [3.146, 6.035, 25.634], [7.464, 6.035, 25.634], [4.224, 9.093, 25.627], [8.544, 9.093, 25.627]]}}, {"contact_face": "(112)", "contact_strains_percent": [1.3, -4.5], "area_angstrom2": 79.1, "formula": "As39In39Mo24Si45", "electron_barrier_eV": -0.45, "hole_barrier_eV": 0.7, "interface_energy_J_per_m2": 1.94, "k_mesh": [4, 2, 1], "largest_force_eV_per_angstrom": 0.055, "relaxation_settled": true, "thickest_mixed_layer_angstrom": 0.0, "contact_atoms": 69, "contact_atoms_over_3.6_angstrom_from_the_semiconductors": 40, "structure_from_the_learned_potential": {"lattice_angstrom": [[0.0, 6.108, 0.0], [-12.957, 0.0, 0.0], [-3.351, 2.018, 39.846]], "species": ["Si", "Si", "Si", "Si", "Mo", "Mo", "Mo", "Mo", "Si", "Si", "Si", "Si", "Si", "Si", "Si", "Si", "Mo", "Mo", "Mo", "Mo", "Si", "Si", "As", "As", "In", "As", "In", "In", "In", "As", "In", "As", "In", "As", "As", "In", "As", "In", "As", "In", "In", "As", "As", "In", "In", "As", "In", "As", "In", "As", "In", "As", "In", "As", "In", "As", "In", "As", "In", "As", "In", "As", "In", "As", "In", "As", "In", "As", "In", "As", "In", "As", "In", "As", "In", "As", "In", "As", "In", "As", "In", "As", "In", "As", "As", "In", "In", "As", "In", "In", "As", "As", "As", "In", "As", "As", "In", "In", "In", "As", "Si", "Si", "Si", "Mo", "Mo", "Mo", "Mo", "Si", "Si", "Si", "Si", "Si", "Si", "Si", "Si", "Mo", "Mo", "Mo", "Mo", "Si", "Si", "Si", "Si", "Si", "Si", "Si", "Si", "Mo", "Mo", "Mo", "Mo", "Si", "Si", "Si", "Si", "Si", "Si", "Si", "Si", "Mo", "Mo", "Mo", "Mo", "Si", "Si", "Si", "Si"], "cartesian_positions_angstrom": [[-8.595, 0.758, -18.621], [-5.34, 3.806, -18.62], [-2.08, 0.763, -18.583], [-11.822, 3.819, -18.57], [-11.016, 1.512, -18.05], [-1.274, 4.541, -18.037], [-7.76, 4.547, -17.998], [-4.53, 1.503, -17.986], [-3.647, 5.287, -17.33], [-6.958, 2.27, -17.304], [-10.181, 5.359, -17.295], [-0.366, 2.293, -17.16], [-9.425, 2.981, -16.771], [-12.643, 6.061, -16.76], [-6.152, -0.002, -16.726], [-2.862, 2.984, -16.722], [-8.545, 0.711, -16.088], [-5.281, 3.814, -16.062], [-2.064, 0.668, -16.026], [-11.713, 3.9, -15.986], [-7.545, 4.648, -15.396], [-4.352, 1.599, -15.396], [-3.978, 5.502, -14.508], [-0.474, 5.318, -14.448], [-10.4, 1.977, -14.32], [-9.642, 4.998, -14.292], [-1.023, 2.638, -14.259], [-6.944, 2.101, -14.26], [-4.186, 0.118, -11.922], [-2.074, 1.751, -11.894], [-0.057, 0.033, -11.873], [-6.564, 1.321, -11.794], [-8.812, 5.935, -11.76], [-10.82, 1.508, -11.748], [-4.302, 4.601, -9.811], [-6.441, 3.017, -9.75], [0.002, 4.613, -9.722], [-2.137, 3.097, -9.658], [-8.629, 4.468, -9.631], [-10.837, 3.062, -9.624], [-4.326, 6.076, -7.579], [-6.452, 1.527, -7.57], [-2.179, 1.521, -7.555], [-8.614, 6.116, -7.541], [-0.017, 6.119, -7.539], [-10.8, 1.495, -7.528], [-10.797, 3.054, -5.399], [0.0, 4.581, -5.399], [-6.478, 3.054, -5.399], [-8.638, 4.581, -5.399], [-2.16, 3.054, -5.399], [-4.319, 4.581, -5.399], [-8.638, 0.0, -3.239], [-10.797, 1.527, -3.239], [-4.319, 0.0, -3.239], [-6.478, 1.527, -3.239], [0.0, 0.0, -3.239], [-2.16, 1.527, -3.239], [-6.478, 3.054, -1.08], [-8.638, 4.581, -1.08], [-2.16, 3.054, -1.08], [-4.319, 4.581, -1.08], [-10.797, 3.054, -1.08], [0.0, 4.581, -1.08], [-4.319, 0.0, 1.08], [-6.478, 1.527, 1.08], [0.0, 0.0, 1.08], [-2.16, 1.527, 1.08], [-8.638, 0.0, 1.08], [-10.797, 1.527, 1.08], [-2.16, 3.054, 3.239], [-4.319, 4.581, 3.239], [-10.797, 3.054, 3.239], [0.0, 4.581, 3.239], [-6.478, 3.054, 3.239], [-8.638, 4.581, 3.239], [0.0, 0.0, 5.399], [-2.16, 1.527, 5.399], [-8.638, 0.0, 5.399], [-10.797, 1.527, 5.399], [-4.319, 0.0, 5.399], [-6.478, 1.527, 5.399], [-6.464, 3.107, 7.481], [-8.661, 4.534, 7.493], [-4.285, 4.534, 7.509], [-10.838, 3.033, 7.572], [-2.126, 3.01, 7.596], [-12.957, 4.597, 7.663], [-8.571, 0.12, 9.454], [-4.501, 6.108, 9.567], [-6.5, 1.721, 9.685], [-2.237, 1.382, 9.716], [-10.776, 1.51, 9.767], [-0.01, 6.041, 9.915], [-7.79, 4.94, 11.743], [-5.34, 5.149, 11.944], [-9.865, 2.387, 12.108], [-2.77, 2.179, 12.182], [-5.868, 2.435, 12.251], [-12.698, 5.078, 12.492], [-12.298, 2.725, 13.336], [-2.407, 5.774, 13.388], [-8.933, 6.103, 13.42], [-8.066, 3.556, 13.978], [-4.712, 0.496, 14.008], [-11.291, 0.536, 14.078], [-1.488, 3.652, 14.111], [-7.078, 1.336, 14.63], [-10.383, 4.363, 14.637], [-0.739, 1.309, 14.678], [-3.897, 4.365, 14.726], [-6.367, 5.07, 15.17], [-3.159, 2.089, 15.263], [-9.598, 2.083, 15.303], [-12.83, 5.143, 15.358], [-8.768, 5.874, 15.942], [-12.007, 2.832, 15.968], [-2.297, 5.898, 16.005], [-5.532, 2.82, 16.004], [-4.723, 0.512, 16.58], [-7.93, 3.572, 16.574], [-11.184, 0.531, 16.61], [-1.478, 3.581, 16.631], [-10.374, 4.331, 17.266], [-7.142, 1.271, 17.262], [-3.907, 4.337, 17.303], [-0.663, 1.287, 17.289], [-6.324, 5.092, 17.927], [-3.074, 2.038, 17.942], [-12.787, 5.097, 17.942], [-9.552, 2.034, 17.928], [-11.963, 2.801, 18.582], [-8.718, 5.849, 18.576], [-5.489, 2.787, 18.566], [-2.25, 5.852, 18.602], [-7.916, 3.547, 19.232], [-4.682, 0.498, 19.255], [-1.443, 3.559, 19.266], [-11.155, 0.5, 19.241], [-3.857, 4.308, 19.894], [-0.604, 1.257, 19.886], [-10.323, 4.312, 19.88], [-7.096, 1.253, 19.892], [-9.502, 2.014, 20.535], [-6.262, 5.055, 20.532], [-3.026, 2.007, 20.524], [-12.746, 5.075, 20.536]]}, "structure_relaxed_in_r2scan": {"lattice_angstrom": [[0.0, 6.108, 0.0], [-12.957, 0.0, 0.0], [-3.427, 2.022, 39.836]], "species": ["Si", "Si", "Si", "Si", "Mo", "Mo", "Mo", "Mo", "Si", "Si", "Si", "Si", "Si", "Si", "Si", "Si", "Mo", "Mo", "Mo", "Mo", "Si", "Si", "As", "As", "In", "As", "In", "In", "In", "As", "In", "As", "In", "As", "As", "In", "As", "In", "As", "In", "In", "As", "As", "In", "In", "As", "In", "As", "In", "As", "In", "As", "In", "As", "In", "As", "In", "As", "In", "As", "In", "As", "In", "As", "In", "As", "In", "As", "In", "As", "In", "As", "In", "As", "In", "As", "In", "As", "In", "As", "In", "As", "In", "As", "As", "In", "In", "As", "In", "In", "As", "As", "As", "In", "As", "As", "In", "In", "In", "As", "Si", "Si", "Si", "Mo", "Mo", "Mo", "Mo", "Si", "Si", "Si", "Si", "Si", "Si", "Si", "Si", "Mo", "Mo", "Mo", "Mo", "Si", "Si", "Si", "Si", "Si", "Si", "Si", "Si", "Mo", "Mo", "Mo", "Mo", "Si", "Si", "Si", "Si", "Si", "Si", "Si", "Si", "Mo", "Mo", "Mo", "Mo", "Si", "Si", "Si", "Si"], "cartesian_positions_angstrom": [[-8.557, 0.754, -18.604], [-5.302, 3.79, -18.61], [-2.048, 0.739, -18.593], [-11.78, 3.806, -18.563], [-10.985, 1.494, -18.028], [-1.239, 4.523, -18.041], [-7.733, 4.53, -17.97], [-4.486, 1.474, -17.966], [-3.625, 5.255, -17.299], [-6.924, 2.251, -17.274], [-10.158, 5.34, -17.266], [-0.356, 2.289, -17.155], [-9.408, 2.962, -16.743], [-12.642, 6.054, -16.786], [-6.126, -0.033, -16.674], [-2.829, 2.96, -16.729], [-8.513, 0.689, -16.082], [-5.263, 3.777, -16.084], [-2.061, 0.638, -16.056], [-11.746, 3.892, -15.99], [-7.553, 4.609, -15.398], [-4.336, 1.58, -15.384], [-4.024, 5.494, -14.49], [-0.413, 5.354, -14.459], [-10.366, 1.966, -14.346], [-9.634, 5.006, -14.308], [-0.977, 2.589, -14.283], [-6.92, 2.145, -14.252], [-4.231, 0.149, -11.941], [-2.124, 1.797, -11.922], [-0.113, 0.058, -11.879], [-6.609, 1.344, -11.781], [-8.832, 5.938, -11.796], [-10.852, 1.52, -11.784], [-4.318, 4.622, -9.812], [-6.46, 3.035, -9.752], [-0.017, 4.635, -9.723], [-2.155, 3.111, -9.67], [-8.648, 4.493, -9.637], [-10.849, 3.08, -9.663], [-4.338, 6.083, -7.588], [-6.466, 1.538, -7.565], [-2.187, 1.529, -7.556], [-8.632, 6.128, -7.551], [-0.021, 6.13, -7.544], [-10.813, 1.518, -7.541], [-10.797, 3.054, -5.399], [0.0, 4.581, -5.399], [-6.478, 3.054, -5.399], [-8.638, 4.581, -5.399], [-2.16, 3.054, -5.399], [-4.319, 4.581, -5.399], [-8.638, 0.0, -3.239], [-10.797, 1.527, -3.239], [-4.319, 0.0, -3.239], [-6.478, 1.527, -3.239], [0.0, 0.0, -3.239], [-2.16, 1.527, -3.239], [-6.478, 3.054, -1.08], [-8.638, 4.581, -1.08], [-2.16, 3.054, -1.08], [-4.319, 4.581, -1.08], [-10.797, 3.054, -1.08], [0.0, 4.581, -1.08], [-4.319, 0.0, 1.08], [-6.478, 1.527, 1.08], [0.0, 0.0, 1.08], [-2.16, 1.527, 1.08], [-8.638, 0.0, 1.08], [-10.797, 1.527, 1.08], [-2.16, 3.054, 3.239], [-4.319, 4.581, 3.239], [-10.797, 3.054, 3.239], [0.0, 4.581, 3.239], [-6.478, 3.054, 3.239], [-8.638, 4.581, 3.239], [0.0, 0.0, 5.399], [-2.16, 1.527, 5.399], [-8.638, 0.0, 5.399], [-10.797, 1.527, 5.399], [-4.319, 0.0, 5.399], [-6.478, 1.527, 5.399], [-6.462, 3.105, 7.497], [-8.651, 4.542, 7.495], [-4.282, 4.543, 7.504], [-10.81, 3.018, 7.598], [-2.116, 3.02, 7.607], [-12.938, 4.595, 7.648], [-8.534, 0.074, 9.522], [-4.447, 6.164, 9.547], [-6.491, 1.718, 9.686], [-2.202, 1.437, 9.743], [-10.739, 1.492, 9.783], [0.01, 6.049, 9.907], [-7.662, 4.892, 11.777], [-5.203, 5.192, 11.917], [-9.847, 2.352, 12.158], [-2.828, 2.277, 12.194], [-5.842, 2.496, 12.247], [-12.824, 5.214, 12.531], [-12.238, 2.8, 13.393], [-2.372, 5.804, 13.396], [-8.942, 6.081, 13.4], [-8.078, 3.601, 13.993], [-4.659, 0.537, 14.014], [-11.282, 0.552, 14.107], [-1.483, 3.663, 14.135], [-7.093, 1.369, 14.584], [-10.394, 4.382, 14.583], [-0.716, 1.34, 14.65], [-3.897, 4.4, 14.725], [-6.356, 5.083, 15.105], [-3.153, 2.1, 15.251], [-9.604, 2.09, 15.268], [-12.824, 5.158, 15.35], [-8.768, 5.889, 15.921], [-12.013, 2.853, 15.964], [-2.288, 5.917, 15.983], [-5.525, 2.83, 16.001], [-4.735, 0.518, 16.565], [-7.936, 3.576, 16.563], [-11.183, 0.536, 16.611], [-1.49, 3.588, 16.637], [-10.379, 4.34, 17.253], [-7.15, 1.275, 17.222], [-3.913, 4.348, 17.294], [-0.666, 1.295, 17.286], [-6.328, 5.096, 17.913], [-3.081, 2.047, 17.939], [-12.801, 5.105, 17.949], [-9.568, 2.042, 17.932], [-11.976, 2.802, 18.584], [-8.731, 5.852, 18.567], [-5.507, 2.78, 18.545], [-2.263, 5.855, 18.598], [-7.942, 3.542, 19.23], [-4.707, 0.494, 19.252], [-1.464, 3.558, 19.277], [-11.178, 0.494, 19.25], [-3.887, 4.292, 19.894], [-0.632, 1.252, 19.888], [-10.348, 4.3, 19.878], [-7.124, 1.242, 19.881], [-9.534, 2.0, 20.546], [-6.303, 5.043, 20.52], [-3.062, 1.99, 20.513], [-12.779, 5.065, 20.552]]}}, {"contact_face": "(101)", "contact_strains_percent": [2.2, -4.6], "area_angstrom2": 52.8, "formula": "As27In26Mo20Si37", "electron_barrier_eV": -0.58, "hole_barrier_eV": 0.83, "interface_energy_J_per_m2": 1.83, "rough_electron_barriers_at_the_semiconductors_upper_and_lower_faces_from_the_field_in_its_middle_eV": [-0.52, -0.64], "k_mesh": [4, 4, 1], "largest_force_eV_per_angstrom": 0.093, "relaxation_settled": true, "thickest_mixed_layer_angstrom": 0.0, "contact_atoms": 57, "contact_atoms_over_3.6_angstrom_from_the_semiconductors": 37, "structure_from_the_learned_potential": {"lattice_angstrom": [[0.0, 6.108, 0.0], [-8.638, 0.0, 0.0], [2.13, 0.629, 42.673]], "species": ["Si", "Si", "Si", "Si", "Si", "Si", "Si", "Si", "Mo", "Mo", "Mo", "Mo", "Si", "Si", "In", "As", "As", "In", "As", "As", "As", "In", "In", "As", "In", "In", "As", "In", "As", "In", "As", "In", "As", "In", "As", "In", "As", "In", "As", "In", "As", "In", "As", "In", "As", "In", "As", "In", "As", "In", "As", "As", "In", "As", "In", "In", "In", "As", "As", "As", "In", "As", "In", "In", "As", "In", "As", "Si", "Si", "Si", "Mo", "Mo", "Mo", "Mo", "Si", "Si", "Si", "Si", "Si", "Si", "Si", "Si", "Mo", "Mo", "Mo", "Mo", "Si", "Si", "Si", "Si", "Si", "Si", "Si", "Si", "Mo", "Mo", "Mo", "Mo", "Si", "Si", "Si", "Si", "Si", "Si", "Si", "Si", "Mo", "Mo", "Mo", "Mo"], "cartesian_positions_angstrom": [[-2.907, 3.236, -16.233], [-7.206, 1.72, -16.201], [-2.882, 0.153, -16.199], [-7.199, 4.786, -16.185], [-0.432, 3.32, -15.219], [-4.759, 1.623, -15.203], [-0.411, 0.132, -15.187], [-4.746, 4.825, -15.143], [-2.228, 1.718, -14.352], [-6.565, 3.223, -14.338], [-2.311, 4.721, -14.2], [-6.644, 0.249, -14.183], [-8.405, 1.846, -13.408], [-4.11, 3.05, -13.4], [-8.3, 5.091, -12.352], [-1.545, 2.985, -12.246], [-2.258, 0.243, -12.232], [-4.782, 5.536, -12.173], [-5.916, 2.025, -12.12], [-4.444, 4.564, -9.699], [-8.538, 4.612, -9.698], [-2.166, 3.24, -9.604], [-6.514, 2.974, -9.579], [-2.158, 1.526, -7.613], [-4.302, 6.098, -7.544], [0.005, 0.01, -7.533], [-6.465, 1.455, -7.494], [-2.16, 3.054, -5.399], [-4.319, 4.581, -5.399], [-6.478, 3.054, -5.399], [0.0, 4.581, -5.399], [0.0, 0.0, -3.239], [-2.16, 1.527, -3.239], [-4.319, 0.0, -3.239], [-6.478, 1.527, -3.239], [-6.478, 3.054, -1.08], [0.0, 4.581, -1.08], [-2.16, 3.054, -1.08], [-4.319, 4.581, -1.08], [-4.319, 0.0, 1.08], [-6.478, 1.527, 1.08], [0.0, 0.0, 1.08], [-2.16, 1.527, 1.08], [-2.16, 3.054, 3.239], [-4.319, 4.581, 3.239], [-6.478, 3.054, 3.239], [0.0, 4.581, 3.239], [0.0, 0.0, 5.399], [-2.16, 1.527, 5.399], [-4.319, 0.0, 5.399], [-6.478, 1.527, 5.399], [-4.322, 4.557, 7.534], [-2.151, 3.046, 7.541], [-8.63, 4.567, 7.556], [-6.483, 3.04, 7.577], [-4.389, 0.058, 9.594], [-8.565, 0.016, 9.661], [-2.144, 1.448, 9.675], [-6.487, 1.594, 9.855], [-4.416, 4.49, 11.628], [-2.144, 3.17, 11.63], [-8.536, 4.5, 11.777], [-6.461, 2.854, 12.265], [-4.167, 5.683, 13.871], [-2.891, 2.07, 13.954], [-0.002, 5.483, 14.155], [-6.462, 2.381, 15.123], [-1.942, 3.923, 15.523], [-1.894, 0.779, 15.61], [-6.234, 5.396, 15.636], [-3.742, 2.355, 16.509], [-8.073, 0.811, 16.53], [-8.07, 3.864, 16.556], [-3.73, 5.398, 16.594], [-1.285, 2.36, 17.448], [-5.595, 0.847, 17.466], [-5.601, 3.838, 17.472], [-1.273, 5.37, 17.529], [-7.468, 5.398, 18.454], [-3.166, 0.842, 18.467], [-7.481, 2.344, 18.47], [-3.174, 3.848, 18.476], [-0.687, 0.815, 19.488], [-5.009, 2.341, 19.501], [-0.687, 3.864, 19.501], [-5.01, 5.397, 19.495], [-6.851, 0.81, 20.472], [-2.531, 2.34, 20.479], [-6.851, 3.872, 20.475], [-2.534, 5.396, 20.473], [-4.434, 0.813, 21.475], [-0.111, 2.339, 21.473], [-4.433, 3.871, 21.473], [-0.114, 5.397, 21.472], [-1.964, 0.812, 22.477], [-6.282, 2.34, 22.473], [-1.963, 3.867, 22.474], [-6.283, 5.394, 22.481], [-8.126, 0.816, 23.478], [-3.806, 2.344, 23.48], [-8.126, 3.862, 23.479], [-3.809, 5.389, 23.481], [-5.706, 0.817, 24.472], [-1.388, 2.338, 24.465], [-5.705, 3.868, 24.471], [-1.392, 5.395, 24.464], [-3.24, 0.81, 25.461], [-7.545, 2.336, 25.459], [-3.225, 3.869, 25.465], [-7.559, 5.395, 25.454]]}, "structure_relaxed_in_r2scan": {"lattice_angstrom": [[0.0, 6.108, 0.0], [-8.638, 0.0, 0.0], [2.171, 0.62, 42.677]], "species": ["Si", "Si", "Si", "Si", "Si", "Si", "Si", "Si", "Mo", "Mo", "Mo", "Mo", "Si", "Si", "In", "As", "As", "In", "As", "As", "As", "In", "In", "As", "In", "In", "As", "In", "As", "In", "As", "In", "As", "In", "As", "In", "As", "In", "As", "In", "As", "In", "As", "In", "As", "In", "As", "In", "As", "In", "As", "As", "In", "As", "In", "In", "In", "As", "As", "As", "In", "As", "In", "In", "As", "In", "As", "Si", "Si", "Si", "Mo", "Mo", "Mo", "Mo", "Si", "Si", "Si", "Si", "Si", "Si", "Si", "Si", "Mo", "Mo", "Mo", "Mo", "Si", "Si", "Si", "Si", "Si", "Si", "Si", "Si", "Mo", "Mo", "Mo", "Mo", "Si", "Si", "Si", "Si", "Si", "Si", "Si", "Si", "Mo", "Mo", "Mo", "Mo"], "cartesian_positions_angstrom": [[-2.931, 3.253, -16.234], [-7.232, 1.746, -16.208], [-2.914, 0.16, -16.195], [-7.23, 4.816, -16.198], [-0.463, 3.315, -15.201], [-4.776, 1.66, -15.218], [-0.422, 0.177, -15.207], [-4.787, 4.817, -15.136], [-2.252, 1.723, -14.353], [-6.604, 3.244, -14.318], [-2.356, 4.758, -14.11], [-6.629, 0.274, -14.183], [-8.44, 1.841, -13.348], [-4.132, 3.01, -13.353], [-8.244, 5.037, -12.398], [-1.623, 3.016, -12.243], [-2.154, 0.264, -12.17], [-4.697, 5.565, -12.21], [-5.881, 1.982, -12.087], [-4.433, 4.585, -9.706], [-8.52, 4.589, -9.722], [-2.163, 3.234, -9.623], [-6.486, 2.961, -9.588], [-2.148, 1.529, -7.602], [-4.297, 6.099, -7.561], [0.018, -0.006, -7.571], [-6.458, 1.457, -7.48], [-2.16, 3.054, -5.399], [-4.319, 4.581, -5.399], [-6.478, 3.054, -5.399], [0.0, 4.581, -5.399], [0.0, 0.0, -3.239], [-2.16, 1.527, -3.239], [-4.319, 0.0, -3.239], [-6.478, 1.527, -3.239], [-6.478, 3.054, -1.08], [0.0, 4.581, -1.08], [-2.16, 3.054, -1.08], [-4.319, 4.581, -1.08], [-4.319, 0.0, 1.08], [-6.478, 1.527, 1.08], [0.0, 0.0, 1.08], [-2.16, 1.527, 1.08], [-2.16, 3.054, 3.239], [-4.319, 4.581, 3.239], [-6.478, 3.054, 3.239], [0.0, 4.581, 3.239], [0.0, 0.0, 5.399], [-2.16, 1.527, 5.399], [-4.319, 0.0, 5.399], [-6.478, 1.527, 5.399], [-4.292, 4.563, 7.531], [-2.127, 3.035, 7.574], [-8.609, 4.567, 7.546], [-6.455, 3.044, 7.594], [-4.35, 0.062, 9.62], [-8.519, 0.011, 9.673], [-2.098, 1.461, 9.712], [-6.451, 1.604, 9.838], [-4.341, 4.473, 11.626], [-2.032, 3.192, 11.708], [-8.406, 4.498, 11.791], [-6.337, 2.789, 12.343], [-4.246, 5.724, 13.862], [-2.986, 2.048, 13.92], [-0.036, 5.459, 14.159], [-6.464, 2.373, 15.187], [-1.991, 3.975, 15.553], [-1.948, 0.74, 15.587], [-6.296, 5.387, 15.622], [-3.789, 2.366, 16.448], [-8.109, 0.815, 16.517], [-8.116, 3.851, 16.551], [-3.777, 5.396, 16.621], [-1.317, 2.347, 17.432], [-5.629, 0.83, 17.462], [-5.637, 3.857, 17.462], [-1.301, 5.384, 17.529], [-7.512, 5.405, 18.457], [-3.192, 0.852, 18.475], [-7.503, 2.351, 18.468], [-3.191, 3.85, 18.481], [-0.711, 0.83, 19.485], [-5.036, 2.346, 19.488], [-0.716, 3.867, 19.495], [-5.034, 5.407, 19.485], [-6.877, 0.821, 20.477], [-2.552, 2.349, 20.487], [-6.877, 3.88, 20.476], [-2.554, 5.403, 20.476], [-4.448, 0.822, 21.472], [-0.123, 2.348, 21.473], [-4.449, 3.877, 21.471], [-0.128, 5.402, 21.467], [-1.971, 0.822, 22.481], [-6.287, 2.351, 22.472], [-1.97, 3.876, 22.481], [-6.29, 5.404, 22.481], [-8.126, 0.828, 23.475], [-3.812, 2.353, 23.483], [-8.128, 3.872, 23.478], [-3.813, 5.396, 23.468], [-5.7, 0.825, 24.468], [-1.376, 2.346, 24.469], [-5.704, 3.878, 24.474], [-1.378, 5.403, 24.465], [-3.22, 0.816, 25.46], [-7.535, 2.345, 25.47], [-3.218, 3.882, 25.476], [-7.543, 5.408, 25.473]]}}], "notes_on_the_results": {"notes": ["at electron barriers under 0.11 eV the Fermi level is inside r²SCAN's own conduction band, whose electrons may hold the barrier up", "the search could add or remove atoms at the chemical potentials given, as if from a reservoir, and the interface energy includes what that gained; had the two crystals been their only source, with pure elements left over, the same cells would give 2.06 J/m², or less if those elements reacted in turn"]}, "run_times": ["structure search with the learned potential PET-MAD, 7 runs (110 to 224 atoms): 681 to 1,639 s each on 16 vCPUs (AMD EPYC).", "r²SCAN relaxation in our DFT code, 3 runs (110 to 168 atoms): 145 to 410 s each on 16 vCPUs (AMD EPYC).", "r²SCAN single point in our DFT code (168 atoms): 1,153 s on 16 vCPUs (Intel Xeon).", "r²SCAN relaxation in our DFT code (224 atoms): 491 s on 60 vCPUs (Intel Xeon).", "r²SCAN single point in our DFT code (224 atoms): 90 s on 60 vCPUs (AMD EPYC).", "r²SCAN single point in our DFT code, 2 runs (110 to 147 atoms): 145 to 335 s each on 16 vCPUs (Intel Xeon)."]}